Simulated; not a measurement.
{"formula": "Sr6TeSe2S3", "space_group": "C2/m", "property": "orbital make-up of the electronic states", "method": {"name": "r²SCAN+rVV10, with Löwdin's projections of the states", "program": "our DFT code", "known_error": "In our tests on 61 crystals, our DFT code and VASP agreed within 0.05 eV on a centre and 1 point on a share nine times in ten, but another choice of orbitals often changes a share by 10 to 60% of itself, and typically moves a centre by 0.1 eV, or by 0.3 for an early metal's d and 0.7 for a metal's p."}, "notes": ["Our DFT code projects the states on free atoms' orbitals, made orthogonal by Löwdin's method, and our own script averages over energy, so counts and shares are approximate.", "A shell's centre is the mean energy of the middle 80% of its filled states, over all its element's atoms, and its marks are the means around their 10% and 90% points. Its count includes its share of the bonds, so a formally empty shell has one too.", "Energies are from the valence-band top, and states are counted down to −17 eV. A shell may have gaps between its marks, so its centre is a mean and needn't be a level. Weight in a distant band can pull a mark far out, and the centre too.", "The shares of the highest filled and the lowest empty state are means over any states that are degenerate with them. Those within 0.3 eV can differ, since a flatter band nearby can outweigh that state.", "The rest of the states lies in shells that aren't named, such as most elements' outer s, or in no orbital, as between the atoms. Most metals' empty p shells aren't projected on, so their neighbours' counts and shares take in part of that weight.", "The empty d shell of Sr is projected on for the shares, and not for the counts.", "The d shell of Sr is wide enough to take in part of the neighbours' states, so its weight in the filled states can be too high.", "These states are calculated without spin–orbit coupling, which would split Se 4p and Te 5p.", "The remaining notes are on the crystal's structure and ground state.", "The gap in r²SCAN+rVV10 is typically 20 to 30% too narrow, by our tests.", "With spin–orbit coupling a gap in r²SCAN+rVV10 is usually too narrow, so it needn't be nearer the real one than the gap without."], "structure": {"cell": {"a": 19.126, "b": 4.38, "c": 8.785, "beta": 103.4}, "sites": [["Sr", "4i", 0.1659, 0, 0.5874], ["Sr", "4i", 0.1728, 0, 0.0819], ["Sr", "4i", 0.4981, 0, 0.2666], ["Te", "2a", 0, 0, 0], ["Se", "4i", 0.3329, 0, 0.6651], ["S", "2c", 0, 0, 0.5], ["S", "4i", 0.3334, 0, 0.1686]], "relaxed_in": "r²SCAN+rVV10", "starting_structure": "a calculated one from the Alexandria database"}, "values": {"filled_shells": {"Te 5s": {"electrons_per_atom": 1.8, "centre_eV": -9.57, "lower_mark_eV": -9.7, "upper_mark_eV": -9.5}, "Te 5p": {"electrons_per_atom": 5.5, "centre_eV": -1.1, "lower_mark_eV": -2.3, "upper_mark_eV": -0.4}, "Se 4p": {"electrons_per_atom": 5.5, "centre_eV": -1.39, "lower_mark_eV": -2.3, "upper_mark_eV": -0.8}, "S 3p": {"electrons_per_atom": 5.5, "centre_eV": -1.77, "lower_mark_eV": -2.5, "upper_mark_eV": -1.1}}, "shares_within_0.3_eV_of_the_valence_band_top_percent": {"Te 5p": 65, "Sr 4d": 12, "Se 4p": 12, "S 3p": 10, "the rest": 1}, "shares_within_0.3_eV_of_the_conduction_band_bottom_percent": {"Sr 4d": 95, "S 3p": 1, "Se 4p": 1, "the rest": 3}, "shares_of_the_highest_filled_state_percent": {"Te 5p": 66, "S 3p": 15, "Se 4p": 11, "Sr 4d": 6, "the rest": 1}, "shares_of_the_lowest_empty_state_percent": {"Sr 4d": 97, "the rest": 3}}, "ground_state": {"method": "r²SCAN+rVV10", "program": "our DFT code", "energy_above_hull_meV_per_atom": 27, "magnetic_order": "none"}, "run_times": {"this_property": ["Our DFT code, r²SCAN+rVV10 single point with density of states, 2 runs (12 atoms, 108 k-points, 1,183-point k-mesh for the density of states): 52 to 71 s each on 16 vCPUs (AMD EPYC).", "Of these, the runs added for the analysis of the shells (methods run: r²SCAN+rVV10) used 14 vCPU-minutes.", "Of these, the runs added for the analysis of the band edges (methods run: r²SCAN+rVV10) used 19 vCPU-minutes.", "A calculation may also rest on runs that weren't added for it."]}}